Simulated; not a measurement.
{"formula": "BeTe", "space_group": "R-3m", "property": "band gap", "method": {"name": "HSE06, without phonons or spin–orbit coupling, but for the values that name the coupling", "program": "dft", "known_error": "In our tests on 150 semiconductors to which it gave 1 to 4 eV, HSE06 missed the measured gap by 0.3 eV on average, and was up to about 1 eV too narrow in ionic ones."}, "notes": ["The change that spin–orbit coupling makes to the gap is from HSE06 made self-consistent with it.", "In our tests on 16 gaps under 4 eV, HSE06 with the coupling was 0.2 eV narrower than measured on average, and it can be 1 eV narrower in an ionic crystal.", "Coordinates of k are in the reciprocal axes of the conventional cell."], "values": {"band_gap_eV": 2.64, "gap_type": "indirect", "valence_top_at": "zone-boundary point k = (0, 0, 1.5)", "conduction_bottom_at": "zone-boundary point k = (0, 0.5, 1)", "least_direct_gap_eV": 3.42, "least_direct_gap_at": "zone-boundary point k = (0, 0, 1.5)", "band_gap_with_spin_orbit_eV": 2.3, "least_direct_gap_with_spin_orbit_eV": 3.08}, "measured": ["Measured on BeTe (zinc blende, F-43m): band gap 2.8 eV (300 K, indirect, optical reflection).", "Measured on BeTe (F-43m): band gap 2.8 eV (indirect).", "Measured on BeTe (F-43m): band gap 2.8 eV.", "Measured on BeTe (F-43m): smallest direct gap 4.2 eV."], "structure": {"cell": {"a": 3.949, "c": 22.663}, "sites": [["Be", "6c", 0, 0, 0.2024], ["Te", "6c", 0, 0, 0.0913]], "relaxed_in": "r²SCAN+rVV10", "starting_structure": "a calculated one from the Alexandria database"}, "ground_state": {"method": "r²SCAN+rVV10", "program": "dft", "energy_above_hull_meV_per_atom": 127, "band_gap_eV": 2.29, "band_gap_with_spin_orbit_eV": 1.98, "magnetic_order": "none"}, "notes_on_the_results": {"notes": ["The remaining notes are on the crystal's structure and ground state.", "The crystal's relaxation began in space group P-3m1 with 12 atoms in the primitive cell, and ended within 0.03 Å of the higher symmetry of space group R-3m.", "The crystal lies 127 meV per atom above another structure of this formula, one from the Materials Project in space group F-43m."]}, "run_times": {"this_property": ["HSE06 single point with band energies, 2 runs (4 atoms): 7 s (49 k-points, bands at 2 k-points) and 9 s (100 k-points, bands at 3 k-points) on 16 vCPUs (AMD EPYC).", "HSE06+SOC single point with band energies (4 atoms, 49 k-points, bands at 2 k-points): 28 s on 16 vCPUs (AMD EPYC).", "Together these used 12 vCPU-minutes."]}}